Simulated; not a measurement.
{"formula": "ZnSnP4O12", "space_group": "C2/c", "property": "Mössbauer parameters", "of": {"nucleus": "119Sn"}, "method": {"name": "r²SCAN", "program": "dft", "known_error": "In our tests its isomer shifts missed 27 measured ones by 0.12 mm/s on average, and its splittings were typically a quarter off, and too large for tin(II)."}, "notes": ["The parameters are for atoms at rest. Velocities are for the γ ray of 23.87 keV. The splitting has the sign of eQVzz, for the excited level's tabulated quadrupole moment Q of −132 mb (Stone, IAEA, INDC(NDS)-0833, 2021).", "The isomer shift is against CaSnO₃ or SnO₂, from the density at the nucleus by a straight line that is fitted to the measured shifts of 27 sites. How well it ranks similar crystals hasn't been tested.", "Spin–orbit coupling is left out, which can move the gradients at and beside Sn. In our tests it moved some heavy elements' by next to nothing, and Bi's in Bi₂Se₃ by over half.", "Where the asymmetry is near 1, the signs and Vzz's axis say little.", "The remaining notes are on the crystal's structure and ground state.", "The gap in r²SCAN is typically 20 to 30% too narrow, by our tests."], "caution": "The crystal's structure or ground state is in some doubt; see the notes after the results.", "structure": {"cell": {"a": 12.624, "b": 10.388, "c": 8.904, "beta": 126.07}, "sites": [["Zn", "4e", 0, 0.3196, 0.25], ["Sn", "4a", 0, 0, 0], ["P", "8f", 0.2253, 0.4411, 0.9774], ["P", "8f", 0.2308, 0.2496, 0.2253], ["O", "8f", 0.1099, 0.2101, 0.2112], ["O", "8f", 0.1324, 0.45, 0.4121], ["O", "8f", 0.1322, 0.0408, 0.8736], ["O", "8f", 0.1708, 0.3269, 0.0357], ["O", "8f", 0.1622, 0.1813, 0.6084], ["O", "8f", 0.2099, 0.3789, 0.7997]], "relaxed_in": "r²SCAN", "starting_structure": "a calculated one from the Alexandria database"}, "values": {"sites": {"Sn": {"isomer_shift_mm_per_s": 4.7, "quadrupole_splitting_mm_per_s": -0.42, "Vzz_1e21_V_per_m2": 4.44, "asymmetry": 0.96, "Vzz_axis": "at 87° to its shortest bond (to O)"}}}, "ground_state": {"method": "r²SCAN", "program": "dft", "energy_above_hull_meV_per_atom": 64, "magnetic_order": "none"}, "notes_on_the_results": {"notes": ["By Löwdin's projections, Sn's valence shell holds 1.95 s and 0.94 p electrons, of which the p orbital along the axis of Vzz holds 0.29 electrons, and the two across it 0.33 each on average. These counts move charge from anions to cations, so they compare only between sites with like neighbours, and to about 0.03 electron. In our tests an imbalance of under 0.2 electron followed the gradient poorly. In a few test crystals an s electron was worth about +3.6 mm/s of shift, and a p electron −0.4.", "The remaining notes are on the crystal's structure and ground state.", "The crystal's relaxation moved far from the starting structure."]}, "run_times": {"this_property": ["r²SCAN single point with electric field gradients (36 atoms, 105 k-points): 17 s on 16 vCPUs (AMD EPYC).", "r²SCAN single point (36 atoms, 105 k-points): 28 s on 16 vCPUs (AMD EPYC).", "Together these used 12 vCPU-minutes."]}}